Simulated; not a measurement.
{"formula": "Cr2GaC", "space_group": "R-3m", "property": "magnetic moments under pressure", "method": {"name": "r²SCAN, from cells of slightly less and more volume with the shape and atoms relaxed, at 0 K", "program": "dft", "known_error": "In our tests of r²SCAN on three strongly magnetic metals, the net moment's fall with pressure was within 12% of the measured one in two of them, but three times too small in YFe₂, and in 29 crystals whose d ln m/d ln V was 1 or more, another meta-GGA found no magnetic order in half, and typically differed by a factor of two in the rest."}, "notes": ["r²SCAN can give V, Cr or Mn moments that are too large, or that the real metal lacks, and may then make it far too soft. In one test, on ten metals in which a third or more of the atoms were of those elements and had at least 1 μB, three bulk moduli were 24 to 43% below the measured ones, and the rest within 18%.", "The remaining notes are on the crystal's structure and ground state.", "r²SCAN puts the magnetic metals Cr, Fe and Co too low in energy beside many of their compounds, so one that has been made can seem unstable, most of all where that element is among its competing phases.", "r²SCAN can give a metal moments that are too large, or that the real one lacks, and can choose the wrong order."], "caution": "The crystal's structure or ground state is in some doubt; see the notes after the results.", "structure": {"cell": {"a": 2.957, "c": 18.862}, "sites": [["Cr", "6c", 0, 0, 0.2223], ["Ga", "3a", 0, 0, 0], ["C", "3b", 0, 0, 0.5]], "relaxed_in": "r²SCAN", "starting_structure": "a calculated one from the Alexandria database"}, "values": {"log_moment_slope_with_log_volume": 1.19, "hydrostatic_bulk_modulus_GPa": 144}, "measured": ["Measured on Cr2GaC (MAX phase, P63/mmc): bulk modulus 188 GPa.", "Measured on Cr2GaC (P63/mmc): bulk modulus 188 GPa (powder, synchrotron XRD in a diamond anvil cell to 50 GPa)."], "ground_state": {"method": "r²SCAN", "program": "dft", "energy_above_hull_meV_per_atom": 21, "magnetic_order": "antiferromagnetic"}, "notes_on_the_results": {"notes": ["With 2% less and more volume (steps of 0.02 in ln V), and the shape and atoms relaxed, in the same magnetic order, the pressure changes by +2.99 and −2.78 GPa, which is a bulk modulus of 144 GPa. Each 1% of volume changes a by 0.33% and c by 0.33%.", "The integral of the spin density's size, which is 1.21 μB per atom, changes by −2.45% when squeezed and by +2.31% when stretched, so d ln m/d ln V is 1.19.", "The remaining notes are on the crystal's structure and ground state.", "The crystal lies 21 meV per atom above another structure of this formula, one from the Materials Project in space group P6_3/mmc."]}, "run_times": {"this_property": ["r²SCAN relaxation in a fixed cell, 5 runs (8 atoms, 1,323 k-points, spin-polarised): from 11 s (2 steps) to 14 s (3 steps) on 16 vCPUs (AMD EPYC), summing to 63 s."]}}